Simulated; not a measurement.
{"formula": "BaMg3In2", "space_group": "C2/m", "property": "orbital make-up of the electronic states", "method": {"name": "r²SCAN, with Löwdin's projections of the states", "program": "our DFT code", "known_error": "In our tests on 61 crystals, our DFT code and VASP agreed within 0.05 eV on a centre and 1 point on a share nine times in ten, but another choice of orbitals often changes a share by 10 to 60% of itself, and typically moves a centre by 0.1 eV, or by 0.3 for an early metal's d and 0.7 for a metal's p."}, "notes": ["Our DFT code projects the states on free atoms' orbitals, made orthogonal by Löwdin's method, and our own script averages over energy, so counts and shares are approximate.", "A shell's centre is the mean energy of the middle 80% of its filled states, over all its element's atoms, and its marks are the means around their 10% and 90% points. Its count includes its share of the bonds, so a formally empty shell has one too.", "Energies are from the Fermi level, and states are counted down to −17 eV. A shell may have gaps between its marks, so its centre is a mean and needn't be a level. Weight in a distant band can pull a mark far out, and the centre too.", "Densities of states are of both spins, and are converged to about 5%, except beside narrow peaks and in dips. Those at the Fermi level are averaged over about 0.1 eV, so beside a steep edge they take in its tail.", "The rest of the states lies in shells that aren't named, such as most elements' outer s, or in no orbital, as between the atoms. Most metals' empty p shells aren't projected on, so their neighbours' counts and shares take in part of that weight.", "The empty d shell of Ba is projected on for the shares, and not for the counts.", "The d shell of Ba is wide enough to take in part of the neighbours' states, so its weight at the Fermi level can be too high.", "These states are calculated without spin–orbit coupling, which would split Ba 5p and In 5p."], "structure": {"cell": {"a": 17.861, "b": 4.801, "c": 8.972, "beta": 114.78}, "sites": [["Ba", "4i", 0.1508, 0, 0.0718], ["Mg", "4i", 0.037, 0, 0.3679], ["Mg", "4i", 0.3162, 0, 0.5482], ["Mg", "4i", 0.4091, 0, 0.3303], ["In", "4i", 0.1888, 0, 0.6828], ["In", "4i", 0.4788, 0, 0.8292]], "relaxed_in": "r²SCAN", "starting_structure": "a calculated one from the Alexandria database"}, "values": {"filled_shells": {"Ba 5p": {"electrons_per_atom": 6.0, "centre_eV": -13.86, "lower_mark_eV": -14.0, "upper_mark_eV": -13.8}, "In 5s": {"electrons_per_atom": 1.6, "centre_eV": -5.42, "lower_mark_eV": -6.9, "upper_mark_eV": -2.1}, "In 5p": {"electrons_per_atom": 3.5, "centre_eV": -1.59, "lower_mark_eV": -4.2, "upper_mark_eV": -0.3}}, "states_at_the_fermi_level_per_eV_per_atom": 0.48, "mean_states_per_eV_per_atom_in_ranges_from_the_fermi_level": {"−1.5 to 0 eV": 0.57, "−0.3 to 0 eV": 0.56, "0 to 0.3 eV": 0.36, "0 to 1.5 eV": 0.36}, "shares_at_the_fermi_level_percent": {"In 5p": 63, "Ba 5d": 20, "In 5s": 2, "the rest": 16}, "states_at_the_fermi_level_per_eV_per_atom_of_its_element": {"Ba 5d": 0.58, "In 5s": 0.027, "In 5p": 0.91}}, "ground_state": {"method": "r²SCAN", "program": "our DFT code", "energy_above_hull_meV_per_atom": 16, "magnetic_order": "none"}, "notes_on_the_results": {"notes": ["Within 1.5 eV of the Fermi level the density of states, per eV and atom and averaged over about 0.1 eV, is highest (0.68) at −0.65 eV. It stays above half of that from −1.68 to +0.18 eV, which reaches beyond those 1.5 eV. Within 1.5 eV of the Fermi level it is lowest (0.25) at +0.85 eV."]}, "run_times": {"this_property": ["Our DFT code, r²SCAN single point with density of states, 2 runs (12 atoms, 320 k-points, 1,568-point k-mesh for the density of states): 78 to 84 s each on 16 vCPUs (AMD EPYC).", "Of these, the runs added for the analysis of the shells (methods run: r²SCAN) used 22 vCPU-minutes.", "Of these, the runs added for the analysis of the Fermi level (methods run: r²SCAN) used 21 vCPU-minutes.", "A calculation may also rest on runs that weren't added for it."]}}